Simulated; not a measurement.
{"material": "A free film of cubic (fluorite, Fm-3m) CeO2 with (110) faces, 4 layers of cations thick, at its crystal's own lattice, bare", "series": ["A free film of cubic (fluorite, Fm-3m) CeO2 with (110) faces, at its crystal's own lattice, bare. What changes is the thickness."], "method": "Plane-wave PAW DFT in VASP 6.6.1, with static nuclei and a 600 eV cutoff, on a neutral periodic film of Ce8O16 with 14 Å of vacuum and a dipole correction. It was cut from the crystal's r²SCAN+rVV10 structure (indexed on a cell of 5.427, 5.427 and 5.427 Å at 90.0°, 90.0° and 90.0°), with a face of 5.427 × 7.675 Å at 90.0°. Energies are on a 2×1 k-mesh that is shifted off Γ. Levels are on a 2×2 one with Γ, which can miss a band's edge, and so are HSE06's energies, as differences from r²SCAN+rVV10's. One-shot HSE06 is HSE06's energy and levels on r²SCAN+rVV10's orbitals, without self-consistency. There is no vibrational energy, substrate or electrode. The learned potential PET-MAD, with an electrostatic term of ours, relaxed 234 arrangements of a face on 1 cut between the layers of cations, with the inside held, and then 10 whole films. With its steps, r²SCAN+rVV10 relaxed 1 structure. No larger cell was searched, and no other phase unless the film fell into it. Every atom was free, with no symmetry. The other functionals' values are single points on that structure and on its crystal's. By our own marks, a film keeps its phase if at most a twentieth of its middle layers' bonds break, as few are new, and as vectors they lie within 0.35 Å of the crystal's on average. A bond that moves by over 1.2 Å counts as broken.", "known_errors": ["r²SCAN+rVV10's bare surface energies, as means over Wulff shapes, against 17 measured on oxides, nearly all by calorimetry on powders: 28% off on average (our mark is 25%), and 7 are too large in size; the changes between them are 79% off (mark 50%), and 37 of 49 go the right way. This missed our marks. The measurements disagree too: monoclinic ZrO2 has 3.45 J/m² by its heat of solution (Radha et al., 2009), and 1.93 by that of adsorbing water (Drazin and Castro, 2015).", "r²SCAN+rVV10's shifts of the outer atoms, against 18 from diffraction on TiO2, Al2O3, MgO and ZnO: 64% off on average (our mark is 40%), and 12 are too large in size; 16 of 18 have the right sign. This missed our marks.", "The crystals' ionisation energies in HSE06, one-shot or self-consistent, against 9 from photoemission on oxides and GaN: 7% off on average (our mark is 10%), and 3 are too large in size; the changes between them are 71% off (mark 50%), and 24 of 27 go the right way. This missed our marks.", "A search with twice the effort, from another seed, found a lower form, by over 0.02 J/m², in 0 of 40 bare films that keep their phase. The largest gain was 0.00 J/m², or 0% of their mean surface energy.", "The records give the forms so found, but a film with no such start may have missed as much.", "In PBEsol, Quantum ESPRESSO's energies for each area differ from VASP's by 1.1% on average, in 82 of our bare films.", "On average over the 20 of our bare CeO2 films that had both, one-shot HSE06 differs from self-consistent HSE06 by 1.1% in the energy for each area, -0.05 eV (-0.7%) in the ionisation energy and +1.02 eV (+32.1%) in the gap."], "thickness_at_the_crystal's_density_nm": 0.77, "r²SCAN+rVV10_phase": "Of the 32 bonds that its middle has as cut, it has broken 0, and it has made 0 new. As vectors they lie 0.14 Å from the crystal's. The coordination there is 7.8. So it keeps its phase.", "energies": {"about": "The film's energy over that of its crystal, for the area of its two faces, so it's their mean.", "surface_energy_J_per_m2": {"r²SCAN+rVV10": 1.397, "r²SCAN": 1.186, "PBEsol": 1.121, "LDA": 1.307, "one-shot HSE06": 1.114, "HSE06": 1.122, "spread_as_percent_of_the_main_value": 20}, "the_compound's_usual_phase": "cubic (fluorite, Fm-3m)", "the_film's_energy_over_that_phase's_crystal_meV_per_cation": {"r²SCAN+rVV10": 907.8, "r²SCAN": 770.7, "PBEsol": 728.7, "LDA": 849.2, "one-shot HSE06": 723.9, "HSE06": 729.0}}, "r²SCAN+rVV10_stress": {"about": "The film's stress beyond its crystal's, as the mean of its two faces. It's positive where a face would shrink, and x is along the cell's first axis.", "surface_stress_N_per_m": {"xx": -0.93, "yy": 3.21, "xy": 0.01}}, "levels_eV": {"the_top's_vacuum_over_the_bottom's": {"r²SCAN+rVV10": 0.0, "r²SCAN": 0.0, "PBEsol": 0.0, "LDA": 0.0, "HSE06": 0.0}, "about_the_edges": "Against the vacuum beside each face. The film's own edges are its last filled and first empty levels, wherever in the film they lie. The crystal's edges are those of the bulk, placed by the mean potential at the middle layers' cations, so they leave out surface states and confinement.", "the_film's_own_edges": {"r²SCAN+rVV10": {"top": {"ionisation_energy": 5.22, "electron_affinity": 3.35}, "bottom": {"ionisation_energy": 5.22, "electron_affinity": 3.35}, "gap": 1.88}, "one-shot HSE06": {"top": {"ionisation_energy": 5.79, "electron_affinity": 1.61}, "bottom": {"ionisation_energy": 5.79, "electron_affinity": 1.61}, "gap": 4.18}, "HSE06": {"top": {"ionisation_energy": 5.77, "electron_affinity": 2.62}, "bottom": {"ionisation_energy": 5.77, "electron_affinity": 2.62}, "gap": 3.15}}, "the_crystal's_edges": {"r²SCAN+rVV10": {"top": {"ionisation_energy": 5.54, "electron_affinity": 3.36}, "bottom": {"ionisation_energy": 5.54, "electron_affinity": 3.36}, "gap": 2.18}, "one-shot HSE06": {"top": {"ionisation_energy": 6.08, "electron_affinity": 1.64}, "bottom": {"ionisation_energy": 6.08, "electron_affinity": 1.64}, "gap": 4.44}, "HSE06": {"top": {"ionisation_energy": 6.15, "electron_affinity": 2.65}, "bottom": {"ionisation_energy": 6.15, "electron_affinity": 2.65}, "gap": 3.5}}}, "r²SCAN+rVV10_structure": {"about": "Coordinations are Hoppe's effective ones, with their weighted bond lengths. An anion's charge is Bader's, with its hydrogens'. A face's anions are those down to 1.2 Å under its outer layer of cations.", "space_group_within_0.05_A": "Pmmn", "its_cut_leaves_two_like_faces": true, "the_crystal": {"coordination": 8.0, "bond_A": 2.35, "bader_charge_e": 2.38, "anions": ["8 O on 4 cations at 2.35 Å, -1.19 e"]}, "layers_of_cations_from_the_top": {"coordination": [5.9, 7.8, 7.8, 5.9], "bond_A": [2.27, 2.345, 2.345, 2.27], "bader_charge_e": [2.31, 2.38, 2.38, 2.31]}, "spacings_between_them_A": [1.6, 2.18, 1.6], "their_changes_from_the_crystal's_percent": [-16.6, 13.6, -16.6], "each_face's_anions_and_any_foreign_ones_inside": {"top": ["4 O on 3 cations at 2.30 Å, -1.16 e"], "bottom": ["4 O on 3 cations at 2.30 Å, -1.16 e"]}, "cell_A": [[5.427, 0.0, 0.0], [0.0, 7.675, 0.0], [0.0, 0.0, 19.7]], "fractional_positions": {"O": "0.7346 0.4976 0.6445; 0.7347 0.9976 0.6445; 0.2599 0.4977 0.6445; 0.2599 0.9977 0.6445; 0.7467 0.7476 0.5484; 0.7468 0.2476 0.5484; 0.2481 0.2476 0.5484; 0.2481 0.7476 0.5484; 0.7481 0.4976 0.4516; 0.7481 0.9976 0.4516; 0.2468 0.4976 0.4516; 0.2468 0.9976 0.4516; 0.7601 0.2476 0.3555; 0.7601 0.7477 0.3555; 0.2349 0.7476 0.3555; 0.2349 0.2476 0.3555", "Ce": "0.4974 0.2477 0.6365; 0.4974 0.7477 0.6365; 0.9974 0.4976 0.5553; 0.9974 0.9976 0.5553; 0.4974 0.2476 0.4447; 0.4974 0.7476 0.4447; 0.9975 0.4975 0.3634; 0.9974 0.9975 0.3634"}}, "run_times": ["a crystal's r²SCAN+rVV10 relaxation in VASP, with steps from PET-MAD (12 atoms): 352 s on 16 vCPUs (AMD EPYC).", "a search of the faces with the learned potential PET-MAD, 2 runs (24 atoms): 133 to 240 s each on 16 vCPUs (AMD EPYC).", "a film's r²SCAN+rVV10 relaxation in VASP, with steps from PET-MAD (24 atoms): 557 s on 8 vCPUs (AMD EPYC).", "a film's single points in VASP, in r²SCAN+rVV10, r²SCAN, PBEsol and the LDA, with Bader's charges by critic2 (24 atoms): 612 s on 8 vCPUs (AMD EPYC).", "a film's one-shot HSE06 single point in VASP, after one in r²SCAN+rVV10 (24 atoms): 383 s on 16 vCPUs (Intel Xeon).", "a film's HSE06 single point in VASP, after one in r²SCAN+rVV10 (24 atoms): 1,593 s on 16 vCPUs (AMD EPYC).", "a crystal's single points in VASP, in r²SCAN+rVV10, r²SCAN, PBEsol and the LDA, with Bader's charges by critic2 (12 atoms): 156 s on 8 vCPUs (AMD EPYC).", "a crystal's one-shot HSE06 single point in VASP, after one in r²SCAN+rVV10, 2 runs (12 atoms): 147 to 158 s each on 8 vCPUs (AMD EPYC).", "a crystal's HSE06 single point in VASP, after one in r²SCAN+rVV10 (12 atoms): 1,293 s on 16 vCPUs (AMD EPYC).", "a crystal's single points in VASP, in r²SCAN+rVV10, r²SCAN, PBEsol and the LDA, with Bader's charges by critic2 (12 atoms): 230 s on 16 vCPUs (AMD EPYC).", "a crystal's HSE06 single point in VASP, after one in r²SCAN+rVV10 (12 atoms): 1,043 s on 32 vCPUs (AMD EPYC)."]}